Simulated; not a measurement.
{"guest": "N", "face": "Cu(100)", "about": "N on the face and between the atoms under it. That bears on whether it gathers at the face of a growing film of Cu, or is buried in it.", "coverage": "6 N atoms in the cell, or 10.2 on each nm². One goes under the face while the others stay on their sites.", "method": "Plane-wave PAW DFT in VASP 6.6.1, with its usual datasets at 450 eV. rev-vdW-DF2 made the structures, from the proposals of the learned potential PET-MAD. RPBE, BEEF-vdW and r²SCAN+rVV10 are single points on those, with all lengths scaled to each one's own lattice. The face is an ideal one, in a small cell with no other defect, and energies are electronic unless they say otherwise. The slab is Cu63, 10.8 Å thick with its lowest 18 atoms held, in a cell of 0.59 nm² by 24.3 Å. Its k-mesh is 3×3 for structures and 7×7 for energies, which are extrapolated from a Gaussian smearing of 0.2 eV, and have a dipole correction. The slab's runs have no spin, and each state was tested for a magnet from one start in rev-vdW-DF2. Against rev-vdW-DF2's, lengths are +2.0% in RPBE, +1.6% in BEEF-vdW, -1.0% in r²SCAN+rVV10. A depth is measured from the surface that a ball of radius 4 Å traces as it rolls over the film's nuclei. An atom is on the face where that is negative, shallow down to 2.15 Å, and deep from there to 4.3 Å.", "search": "PET-MAD relaxed 64 layers on the lone atom's sites, and DFT 4 of them. The layer is the lowest whose atoms all stay apart and on the face. The atom that goes under is PET-MAD's most weakly bound, among those whose removal moves no other by over 0.9 Å, if there are any. PET-MAD relaxed 355 starts of that atom, on the face and under it, and found 35 minima that leave the other atoms on their sites. DFT relaxed the lowest few of each zone, and also started in up to three shallow holes where PET-MAD has no minimum. A zone's state is the lowest that ended there. Any structure in which whole planes of the film had slid was set aside, even if lower, since these values are for the unfaulted film.", "known_errors": ["Our check against measurements, mostly quoted ones, had only lone atoms in pure metals, with no halogen and only two on a lattice site. It added the interstitials' zero-point energies. For the deepest H's energy against the enthalpy of solution in the bulk, in 14 cases (H), rev-vdW-DF2 was off by a mean 0.11 eV (24% of their mean size), and by 21% in the changes between them, which met our mark. The first figure is 42% in RPBE, 52% in BEEF-vdW and 23% in r²SCAN+rVV10. For the face's state against the deepest, beside the enthalpy of segregation, in 15 cases (C, S, Si and H), rev-vdW-DF2 was off by a mean 0.29 eV (23% of their mean size), and by 56% in the changes between them, which missed our mark. The first figure is 25% in RPBE, 25% in BEEF-vdW and 30% in r²SCAN+rVV10. Those on a lattice site were off by 0.70 eV (50%) and 0.75 eV (79%), against measurements that we had marked beforehand as weak.", "In random samples, the differences between a case's states and tops moved by a mean 0.01 eV (1% of their mean size) and at most 0.10 eV, in 174 cases, with two more k-points each way in rev-vdW-DF2. Lone atoms' formation energies then moved by a mean 0.01 eV (1% of their mean size) and at most 0.14 eV, in 171 cases. The Bader charges' grid wasn't tested.", "Our DFT code, a second code with its own datasets, differed on the energies between states and tops by a mean 0.02 eV (1% of their mean size) and at most 0.14 eV, in 122 cases, and in r²SCAN+rVV10 by a mean 0.02 eV (1% of their mean size) and at most 0.15 eV, in 122 cases. It didn't repeat the formation energies.", "On lattice sites, a larger slab moved those differences in rev-vdW-DF2 by a mean 0.11 eV (13% of their mean size) and at most 0.53 eV, in 18 cases, and the formation energies by a mean 0.09 eV (5% of their mean size) and at most 0.59 eV, in 20 cases.", "Between the atoms, a larger slab moved those differences in rev-vdW-DF2 by a mean 0.08 eV (4% of their mean size) and at most 0.37 eV, in 9 cases, and the formation energies by a mean 0.05 eV (4% of their mean size) and at most 0.20 eV, in 9 cases.", "With three times the starts, on the same potential, 1 of 119 states and 1 of 15 tops were new or over 0.05 eV lower."], "states": {"on the face": {"mean_formation_energy_eV": {"from": "NH3 less 3/2 H2, in the gas", "rev-vdW-DF2": 1.94, "RPBE": 2.33, "BEEF-vdW": 2.16, "r²SCAN+rVV10": 2.03, "range": "0.39 eV, 18% of their mean size", "signs": "agree"}, "in_rev-vdW-DF2": {"depth_Å": -0.11, "height_over_the_clean_face's_outermost_atoms_Å": 0.21, "nearest_neighbours_Å": {"Cu": [1.8, 1.83, 1.83, 1.96, 1.98]}, "nearest_other_guest_Å": 2.58, "bader_charge_e": -1.06, "largest_move_of_a_film_atom_Å": 0.55, "strain_energy_of_the_film_without_its_guests_on_the_structures_mesh_eV": 2.82, "wavenumbers_cm-1": "361 667 722", "it_and_its_neighbours_Å": "N 0.00 0.00 0.21; Cu 1.26 1.26 0.46; Cu 1.35 -1.20 0.53; Cu -1.20 1.35 0.53; Cu 0.00 -0.01 -1.75; Cu -1.38 -1.38 0.53; N -0.03 -2.58 0.21; N -2.58 -0.03 0.21; N 2.55 -2.55 0.21; N 2.52 2.52 0.21; N -2.55 2.55 0.21"}}, "shallow": "No minimum was found that leaves the other atoms on their sites. DFT's starts there ended 5 with one of the layer's guests under the face. The lowest structure at that depth, with one of the layer's guests under the face, lies -0.78 eV from the state on the face, in rev-vdW-DF2 on the structures' mesh.", "deep": "No minimum was found that leaves the other atoms on their sites. DFT's starts there ended 6 with one of the layer's guests under the face and 2 with a further guest on another site. The lowest structure at that depth, with one of the layer's guests under the face, lies -0.53 eV from the state on the face, in rev-vdW-DF2 on the structures' mesh."}, "doubts": ["Some of these results are doubtful; see the notes after them."], "notes_on_the_results": {"doubts": ["The state on the face isn't the lowest that was found. A structure with two guests bonded lies 3.66 eV lower, in rev-vdW-DF2 on the structures' mesh, and such structures weren't sought for themselves."]}, "run_times": ["rev-vdW-DF2 single points on a crystal at several volumes in VASP (1 atoms): 406 s on 16 vCPUs (AMD EPYC).", "RPBE single points on a crystal at several volumes in VASP (1 atoms): 24 s on 16 vCPUs (AMD EPYC).", "BEEF-vdW single points on a crystal at several volumes in VASP (1 atoms): 333 s on 16 vCPUs (AMD EPYC).", "r²SCAN+rVV10 single points on a crystal at several volumes in VASP (1 atoms): 81 s on 16 vCPUs (AMD EPYC).", "a search with the learned potential PET-MAD, 6 runs (63 to 69 atoms): 29 to 1,079 s each on 16 vCPUs (AMD EPYC, Intel Xeon).", "rev-vdW-DF2 relaxation of a slab in VASP, with the learned potential PET-MAD choosing the steps, 23 runs (63 to 69 atoms): 699 to 2,421 s each on 16 vCPUs (AMD EPYC, Intel Xeon).", "rev-vdW-DF2 single point on a slab in VASP, with Bader's charges by critic2, 4 runs (63 to 69 atoms): 1,488 to 2,021 s each on 16 vCPUs (AMD EPYC, Intel Xeon).", "RPBE, BEEF-vdW and r²SCAN+rVV10 single points on a slab in VASP, 2 runs (63 to 69 atoms): 5,183 to 8,575 s each on 16 vCPUs (AMD EPYC).", "rev-vdW-DF2 test for spin in VASP (63 atoms): 1,705 s on 16 vCPUs (AMD EPYC).", "rev-vdW-DF2 test for spin, force constants of a guest, and single point without it in VASP, 2 runs (69 atoms): 3,513 to 4,022 s each on 16 vCPUs (AMD EPYC).", "rev-vdW-DF2 relaxation of a molecule, and its single points in four functionals, in VASP, 2 runs (2 to 4 atoms): 132 to 197 s each on 16 vCPUs (AMD EPYC, Intel Xeon)."]}